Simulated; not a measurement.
{"material": "amorphous Ti₅₅N₁₉Zr₁₄Y₁₂", "family": "amorphous metals", "design": {"base": "Ti", "second": "N", "second_percent": 19, "third": "Y", "third_percent": 12, "fourth": "Zr", "fourth_percent": 14}, "nominal_atomic_percent": {"N": 19.0, "Ti": 55.0, "Y": 12.0, "Zr": 14.0}, "method": "The learned potential PET-MAD-S 1.6 cooled 6 melts of about 100 atoms (starting temperature 3300 to 3500 K) at 72 to 77 K/ps, with its pressure corrected to DFT's, to 45% of their starting temperature, and then to 300 K in a few ps. r²SCAN then relaxed each glass's atoms and volume at 0 K. Where there is nitrogen, springs keep its atoms from pairing while a cell is hot, so a real melt might lose that nitrogen as gas. So fast a quench leaves more disorder than a real glass has, and the composition may really crystallise or unmix. VASP then calculated the cells in r²SCAN at one k-point, without spin. A cell counts as relaxed if no force is over 0.15 eV/Å. For the moduli, our DFT code relaxed the atoms of each cell further, to a tolerance of 0.01 eV/Å, in r²SCAN at one k-point, at VASP's volume and with spin treated as in VASP. In the cells that gave moduli, atoms moved by up to 0.53 Å, so some of the moduli are of a slightly different structure from the other values'. Our DFT code then relaxed the atoms again under each of six strains, at ±1%. A cell gives no moduli if an atom then moves by over 0.15 Å. The cells that stay elastic may be stiffer than the others. One k-point is coarse for a metal, so a finer mesh could move the moduli either way. The moduli are Voigt's averages, an upper bound. Neighbours are counted within the mean of their solid-angle shells (but within 0.4 Å of the sum of their covalent radii for a pair with N), and their means are over the atoms. The mean bond length averages each kind of bond's median. In the list of neighbours alone, the pairs of Y and Zr with any metal are instead counted up to the first minimum in each pair's radial distribution function, pooled over our metallic glasses: 4.08 Å for Ti–Y, 4.06 Å for Ti–Zr, 4.48 Å for Y–Y, 4.28 Å for Y–Zr and 4.18 Å for Zr–Zr. Those minima are broad, and cutoffs that were 0.1 Å shorter would lower the count around Y by 3% and Zr by 3%. The longest of those pairs needn't touch. Of the pairs that lie beyond the solid-angle shells, 18% are of two metal atoms that are bonded to the same N atom, and so are second neighbours, as in a nitride. The solid-angle shells leave out a large atom's furthest neighbours, so the mean coordination number is under this list's average of 12.0, and the mean bond length is shorter than it would be over this list's pairs. Counts up to those minima weren't in the check against measurements. The formation energy is from the elements' crystals and molecules, whose runs had their own cutoff and k-meshes, with no correction.", "check_against_measurements": {"summary": "Against measurements on amorphous metals, this method's mean error, and its root-mean-square error in a change, were: density 3% high and 9% (31 cases); Young's modulus 9% low and 17% (58 cases, and 2 with no value). Over amorphous materials of all sorts, they were 1% high and 2% for 50 bond lengths, and 1% high and 13% for 53 coordination numbers. No formation energy or thermal conductivity was compared. Magnetisations were compared almost only for alloys rich in Fe, Co and Ni. The spins start parallel, so a dilute alloy can keep a moment here and really be no ferromagnet, as Co₄₅Y₅₅ did, with 0.12 T. Moduli for which DFT relaxed the atoms under strain, as here, weren't compared with measurements. In those that were, a learned potential proposed how the atoms shift, which relaxes them less fully, and so gives stiffer values. So this record's method is probably further below measured moduli, on average, than that comparison shows.", "properties": {"density": {"bar": "missed, with an error in a change of 9%, against a bar of 5.5% and 80% for predicting no change", "least_change_taken_as_resolved": "10%"}, "Young's modulus": {"bar": "unchecked", "least_change_taken_as_resolved": "22%"}}}, "density_g_per_cm3": {"mean": 4.983, "standard_error": 0.01, "cells": 6}, "youngs_modulus_gpa": {"mean": 92.805, "standard_error": 1.885, "cells": 4}, "mean_coordination": {"mean": 11.083, "standard_error": 0.027, "cells": 6}, "mean_bond_length_angstrom": {"mean": 2.883, "standard_error": 0.006, "cells": 6}, "formation_energy_ev_per_atom": {"mean": -0.558, "standard_error": 0.012, "cells": 6}, "reuss_lower_bound_on_youngs_modulus_gpa": 86.091, "neighbours": {"N": {"Ti": {"number": 3.939, "median_distance_angstrom": 2.069}, "Y": {"number": 1.053, "median_distance_angstrom": 2.456}, "Zr": {"number": 0.974, "median_distance_angstrom": 2.268}}, "Ti": {"N": {"number": 1.361, "median_distance_angstrom": 2.069}, "Ti": {"number": 7.358, "median_distance_angstrom": 2.918}, "Y": {"number": 1.839, "median_distance_angstrom": 3.3}, "Zr": {"number": 2.133, "median_distance_angstrom": 3.099}}, "Y": {"N": {"number": 1.667, "median_distance_angstrom": 2.456}, "Ti": {"number": 8.431, "median_distance_angstrom": 3.3}, "Y": {"number": 2.861, "median_distance_angstrom": 3.59}, "Zr": {"number": 2.556, "median_distance_angstrom": 3.435}}, "Zr": {"N": {"number": 1.321, "median_distance_angstrom": 2.268}, "Ti": {"number": 8.381, "median_distance_angstrom": 3.099}, "Y": {"number": 2.19, "median_distance_angstrom": 3.435}, "Zr": {"number": 2.643, "median_distance_angstrom": 3.277}}}, "notes_on_the_results": {"remarks": ["Cell 1 gave no elastic constants. An atom moved by over 0.15 Å under a strain of 1%, which doesn't count as elastic.", "Cell 5 gave no elastic constants. An atom moved by over 0.15 Å under a strain of 1%, which doesn't count as elastic."]}, "run_times": ["tight r²SCAN relaxation in our DFT code, 6 runs (98 to 102 atoms): 49 to 222 s each on 16 vCPUs (AMD EPYC, Intel Xeon).", "r²SCAN relaxations in our DFT code at a strain of each sign, 27 runs (98 to 102 atoms): 75 to 221 s each on 16 vCPUs (AMD EPYC, Intel Xeon)."]}